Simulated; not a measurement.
{"formula": "Mg7Ag2In", "space_group": "P3m1", "property": "plasma frequency and Fermi velocity", "method": {"name": "r²SCAN", "program": "The DFT code and BoltzTraP2 26.3.1", "known_error": "In our tests on 28 metals, its plasma frequencies missed the measured ones by 13% in the median and were mostly too high, most of all in the magnets Fe and FeSn, at 1.7 and 2.6 times the measured."}, "notes": ["BoltzTraP2 interpolated the bands from 846 irreducible k-points. The sums over the Fermi surface are at 300 K, without spin–orbit coupling. The plasma frequency is Drude's, unscreened. All electrons are taken to have one mean free path λ, which isn't calculated. Correlations that make electrons heavier are left out."], "structure": {"cell": {"a": 4.736, "c": 11.53}, "sites": [["Mg", "1a", 0, 0, 0], ["Mg", "1a", 0, 0, 0.2558], ["Mg", "1a", 0, 0, 0.5318], ["Mg", "1b", "1/3", "2/3", 0.3567], ["Mg", "1b", "1/3", "2/3", 0.8515], ["Mg", "1c", "2/3", "1/3", 0.1398], ["Mg", "1c", "2/3", "1/3", 0.6951], ["Ag", "1a", 0, 0, 0.7665], ["Ag", "1b", "1/3", "2/3", 0.1061], ["In", "1c", "2/3", "1/3", 0.426]], "relaxed_in": "r²SCAN", "starting_structure": "a calculated one from the Alexandria database"}, "values": {"plasma_frequency_eV": 5.74, "rms_fermi_velocity_1e5_m_per_s": 8.66, "resistivity_times_mean_free_path_1e-16_ohm_m2": 13.8, "lowest_plasma_frequency_eV": 4.93, "highest_plasma_frequency_eV": 6.11, "resistivity_times_mean_free_path_along_best_axis_1e-16_ohm_m2": 12.5, "resistivity_times_mean_free_path_along_worst_axis_1e-16_ohm_m2": 17.6}, "ground_state": {"method": "r²SCAN", "program": "dft", "energy_above_hull_meV_per_atom": 79, "magnetic_order": "none"}, "notes_on_the_results": {"notes": ["The plasma frequency is 6.11 eV in the ab plane and 4.93 along c, with a root mean square of 5.74. On their own k-mesh, these sums have 0.38 states per eV and atom at the Fermi level.", "The resistivity times λ is 12.5 × 10⁻¹⁶ Ω m² in the ab plane and 17.6 along c, with a harmonic mean of 13.8."]}, "run_times": {"this_property": ["r²SCAN single point with band energies (10 atoms, 243 k-points, bands at 50 k-points): 55 s on 4 vCPUs (Intel Xeon).", "r²SCAN single point with band energies, 6 runs (10 atoms, 243 k-points): from 9 s (bands at 119 k-points) to 89 s (bands at 846 k-points) on 16 vCPUs, summing to 3.0 min.", "BoltzTraP2, band interpolation and Boltzmann transport, 4 runs (10 atoms, 8 bands): from 10 s (50 irreducible k-points) to 18 s (846 irreducible k-points) on 4 vCPUs (AMD EPYC), summing to 60 s.", "Together these used 55 vCPU-minutes."]}}